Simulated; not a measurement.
{"formula": "Ti2ON2", "space_group": "P1", "property": "effective masses", "method": {"name": "r²SCAN without spin–orbit coupling or phonons, as the bare bands' conductivity masses, averaged over each edge's carriers at 300 K", "program": "The DFT code and BoltzTraP2 26.3.1", "known_error": "In our tests against HSE06 with spin–orbit coupling, r²SCAN's mean masses were 8% off for the electrons of 12 semiconductors and 13% off for the holes of nine, which were mostly too light."}, "notes": ["A carrier's mass is the harmonic mean over directions.", "The distance to the next band is the least at one k-point, among the states within 0.1 eV of the edge.", "Coordinates of k are in the reciprocal axes of the conventional cell.", "The remaining notes are on the crystal's structure and ground state.", "The gap in r²SCAN is typically 20 to 30% too narrow, by our tests."], "values": {"electron_mass_mₑ": 0.91, "electron_masses_by_direction_mₑ": {"at 6° from the normal to the ac plane": 0.83, "at 2° from c": 0.93, "at 19° from a": 0.99}, "electron_density_of_states_mass_mₑ": 0.9, "effective_density_of_conduction_states_at_300_K_per_cm3": 2.1e+19, "conduction_bottom_at": "Γ", "distance_to_the_next_conduction_band_eV": 0.64, "hole_mass_mₑ": 1.7, "hole_masses_by_direction_mₑ": {"at 4° from [110]": 0.74, "at 20° from [011]": 2.7, "at 18° from [1−11]": 11}, "hole_density_of_states_mass_mₑ": 3.4, "effective_density_of_valence_states_at_300_K_per_cm3": 1.6e+20, "valence_top_at": "near k = (0.11, −0.12, 0.14)", "distance_to_the_next_valence_band_eV": 0.04}, "structure": {"cell": {"a": 8.148, "b": 8.153, "c": 8.175, "alpha": 109.46, "beta": 109.44, "gamma": 109.37}, "sites": [["Ti", "1a", 0, 0, 0], ["Ti", "1a", 0.0002, 0.5174, 0.5075], ["Ti", "1a", 0.0313, 0.8027, 0.2447], ["Ti", "1a", 0.1999, 0.2565, 0.4529], ["Ti", "1a", 0.236, 0.9663, 0.7018], ["Ti", "1a", 0.2427, 0.4586, 0.2041], ["Ti", "1a", 0.2826, 0.7539, 0.0333], ["Ti", "1a", 0.4426, 0.7062, 0.7333], ["Ti", "1a", 0.4898, 0.0177, 0.4941], ["Ti", "1a", 0.4885, 0.4938, 0.9814], ["Ti", "1a", 0.5309, 0.2908, 0.2468], ["Ti", "1a", 0.7024, 0.2672, 0.9567], ["Ti", "1a", 0.7418, 0.5409, 0.7852], ["Ti", "1a", 0.7529, 0.0532, 0.2951], ["Ti", "1a", 0.7929, 0.7542, 0.5335], ["Ti", "1a", 0.96, 0.2215, 0.7483], ["O", "1a", 0.2614, 0.733, 0.2711], ["O", "1a", 0.5022, 0.9614, 0.7259], ["O", "1a", 0.5305, 0.5592, 0.2718], ["O", "1a", 0.5416, 0.7801, 0.036], ["O", "1a", 0.7166, 0.7829, 0.7631], ["O", "1a", 0.7145, 0.9499, 0.479], ["O", "1a", 0.7679, 0.2658, 0.2167], ["O", "1a", 0.9531, 0.2447, 0.0102], ["N", "1a", 0.0347, 0.7734, 0.9869], ["N", "1a", 0.0367, 0.0146, 0.7668], ["N", "1a", 0.2169, 0.4676, 0.9497], ["N", "1a", 0.2203, 0.7388, 0.7692], ["N", "1a", 0.2309, 0.52, 0.4547], ["N", "1a", 0.2649, 0.2314, 0.224], ["N", "1a", 0.2702, 0.0548, 0.5042], ["N", "1a", 0.4473, 0.2327, 0.957], ["N", "1a", 0.4538, 0.4597, 0.7233], ["N", "1a", 0.487, 0.0464, 0.263], ["N", "1a", 0.726, 0.276, 0.7203], ["N", "1a", 0.7543, 0.497, 0.5312], ["N", "1a", 0.7677, 0.5426, 0.0457], ["N", "1a", 0.9384, 0.9932, 0.2169], ["N", "1a", 0.9793, 0.7305, 0.4439], ["N", "1a", 0.9977, 0.2768, 0.5412]], "relaxed_in": "r²SCAN", "starting_structure": "a calculated one from the Materials Project"}, "ground_state": {"method": "r²SCAN", "program": "dft", "energy_above_hull_meV_per_atom": 63, "magnetic_order": "none"}, "notes_on_the_results": {"notes": ["The valence band comes within 0.02 eV of its top at Γ too."]}, "run_times": {"this_property": ["r²SCAN single point with band energies, 7 runs (40 atoms, 3×3×3 k-mesh): from 9 s (bands at 1 k-point) to 3.0 min (bands at 320 k-points) on 16 vCPUs, summing to 11 min.", "BoltzTraP2, band interpolation and Boltzmann transport (40 atoms, 6 bands, 597 irreducible k-points): 22 s on 4 vCPUs (AMD EPYC).", "Together these used 3.0 vCPU-hours."]}}